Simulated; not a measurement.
{"molecule": "YH(OEt)2", "what": "How diethoxohydridoyttrium ionises, takes up an electron and breaks into ions, in the gas", "formula": "C4H11O2Y", "ligands": {"OEt": "ethoxo"}, "about": "Each species is calculated as one molecule in vacuum, in its lowest form found. Molecules are chosen to fill series, and some have never been made.", "series": ["The ions of MH(OEt)2, in the gas", "The ions of Y(OEt)2X, in the gas", "The ions of YHX2, in the gas", "The ions of YH₃₋ₙ(OEt)ₙ, in the gas", "Ions by the loss of H from MH(OEt)2, in the gas", "Ions by the loss of X from Y(OEt)2X, in the gas", "Ions by the loss of H from YHX2, in the gas", "Ions by the loss of OEt from MH(OEt)2, in the gas", "Ions by the loss of OEt from Y(OEt)2X, in the gas", "Ions by the loss of X from YHX2, in the gas"], "method": {"program": "PySCF 2.15.1, with density fitting. Our own code converges most of its orbitals, by direct minimisation, moves the atoms, and does some of its sums in a faster order.", "structures": "Relaxed in ωB97X-D3(BJ) and def2-TZVP (def2-SVP on C and H past 12 atoms), with core potentials beyond Kr, and with diffuse s and p functions for an anion. Differences of its forces gave the harmonic vibrations. Hirshfeld's charges and spins rest on spherical, spin-restricted Hartree–Fock atoms in their ground configurations, with fractional fillings.", "search": "A neutral's shapes, conformers and spins were searched with the learned potential OrbMol-v2, and then with DFT. Each ion was relaxed in its likely spins, first in def2-SVP, from the neutral's structure, from forms that the potential proposed and, with up to 8 atoms, from stretched and bent ones. It's the lowest form that any start reached, even if its bonds changed. Other isomers weren't searched for, and may lie lower.", "energies": "Differences of single points on those structures, with all electrons and scalar relativity (X2C), in x2c-TZVPPall with diffuse s, p and d functions (on H, x2c-TZVPall with a diffuse s). Each electronic state is the lowest found in ωB97X-D3(BJ), and the other methods start from it. Open shells are unrestricted, and so is a singlet where that was found to lower it. The main method is ωB97M-V, whose VV10 term is added after convergence, and B2GP-PLYP is a double hybrid. Each species has the spin that is lowest in ωB97M-V, unless all three other functionals put another lower. PBE0, and r²SCAN more so, tend to spread a hole or an extra electron too widely, which makes such ions too stable. An anion counts only if it holds its electron, in ωB97M-V and at its own structure, since the energy of one that doesn't depends on the basis.", "CCSD(T)": "On BHandHLYP's determinant of the same state, in x2c-QZVPPall with diffuse s to f functions (on H, x2c-TZVPPall with diffuse s and p). The empty orbitals are cut to the natural ones with fillings over about 10⁻⁴, and MP2 adds the rest. The valence is correlated, with the outer core of groups 1 to 12 and the filled d shell of groups 13 and 14. It isn't extrapolated to a complete basis.", "shared_terms": "Every method's value includes the same spin–orbit shift, from two-component X2C with Boettger's screening, in a split-valence basis, with 30% exact and 70% non-collinear Slater exchange, whose spin part is scaled where a transition metal's spin would otherwise change. In tests that scaling itself lowered a state by up to 0.14 eV (2% of an ionisation energy), and which states had it isn't recorded. The shift can also miss much of a degenerate level's lowering, which matters most in small radicals of heavy metals. Adiabatic values and thresholds are for 0 K, with the same unscaled zero-point energies. Vertical ones have none. An affinity is positive where the anion lies below the neutral.", "neutrals_whose_search_was_refined_in_PBE0-D3(BJ)_in_dft": ["YH(OEt)2", "Y(OEt)2", "OEt"]}, "checks_against_measurements": ["On 24 measured vertical ionisation energies of transition metals' compounds (d⁰ and d¹⁰ halides and oxides, metallocenes and two carbonyls), ωB97M-V is off by a mean of 0.22 eV (2.3%), which passes the limit of 5% that was set beforehand, as do its trends. It had no case like this one, so this counts as unchecked.", "On 23 measured adiabatic ionisation energies of transition metals' compounds (small oxides, carbonyls, Cp compounds and three monofluorides), ωB97M-V is off by a mean of 0.22 eV (2.9%), which passes the limit of 5% that was set beforehand, as do its trends. It had no case like this one, so this counts as unchecked.", "On 36 measured adiabatic electron affinities of transition metals' compounds (mostly oxides and carbonyls, with only two halides), ωB97M-V is off by a mean of 0.20 eV (9.8%), which passes the limit of 12% that was set beforehand, as do its trends. It had no case like this one, so this counts as unchecked.", "On 14 measured vertical detachment energies (two thirds of them of metal halides' closed-shell anions), ωB97M-V is off by a mean of 0.13 eV (2.7%), but that is too few to judge. It gave no value for 1 more. Its mean signed error is -2.0%, and its largest is 0.22 eV. Its differences between related molecules are 17% off, and 5 of the 5 that are clearly not zero have the right sign. The other methods' mean errors are PBE0-D3(BJ) 11.1% on 14, r²SCAN-D4 15.0% on 14, B2GP-PLYP-D3(BJ) 5.4% on 14, CCSD(T) 1.2% on 14.", "On 16 measured thresholds of dissociative ionisation (of halomethanes, three hydrides and three carbonyls), ωB97M-V is off by a mean of 0.25 eV (2.1%), which passes the limit of 3% that was set beforehand, as do its trends. It had no case like this one, so this counts as unchecked.", "Vertical affinities and the other thresholds have no check of their own."], "check_of_the_search": "120 of these molecules, of up to 25 atoms, were drawn at random and calculated again from other starts, with twice the search. Of 63 main-group ones, 59 kept their ionisation energies and adiabatic affinity within 0.05 eV (about 0.5% of an ionisation energy), and in 1 a value changed by over 0.2 eV or only one search found the ion. Of 57 with a transition metal, 54 kept their ionisation energies and adiabatic affinity within 0.05 eV (about 0.5% of an ionisation energy), and in none a value changed by over 0.2 eV or only one search found the ion.", "check_in_a_second_code": "Psi4 1.11 repeated ωB97M-V's single points for 56 small molecules drawn at random, from its own first guess and with no search for the electronic state. Of 99 adiabatic ionisation energies and affinities, 88 agree within 0.02 eV (about 0.2% of an ionisation energy, or 1% of an affinity), and 9 differ by over 0.1 eV. In 8 of those Psi4's total energies are the higher, as they would be if it stopped in a higher state. The median difference is 0.3 meV. ", "doubts": ["Some of these results are doubtful; see the notes after them."], "ionisation": {"vertical_ionisation_energy": {"eV": {"ωB97M-V": 8.95, "PBE0-D3(BJ)": 8.48, "r²SCAN-D4": 8.14, "B2GP-PLYP-D3(BJ)": 8.66, "CCSD(T)": 8.8}, "agreement": "They agree on its sign, and span 0.81 eV (9% of ωB97M-V's).", "of_which_eV": {"spin–orbit": 0.0}}, "adiabatic_ionisation_energy": {"eV": {"ωB97M-V": 8.29, "PBE0-D3(BJ)": 8.02, "r²SCAN-D4": 8.0, "B2GP-PLYP-D3(BJ)": 8.07, "CCSD(T)": 8.24}, "agreement": "They agree on its sign, and span 0.29 eV (3% of ωB97M-V's).", "of_which_eV": {"zero-point": -0.05, "spin–orbit": 0.0}}, "the_ion's_relaxation_from_the_neutral's_structure_in_ωB97M-V_eV": -0.6, "the_orbital_that_is_emptied_in_ωB97M-V": {"percent_on": {"H 1s": 66, "O 2p": 12, "Y 5s": 11, "Y 4d": 5, "beyond the free atoms' filled and partly filled shells": 4}, "rms_radius_Å": 1.8, "without_that_electron_it_is_a": "doublet"}}, "attachment": {"vertical_electron_affinity": {"eV": {"ωB97M-V": 0.18, "PBE0-D3(BJ)": 0.4, "r²SCAN-D4": 0.48, "B2GP-PLYP-D3(BJ)": 0.28, "CCSD(T)": 0.29}, "agreement": "They agree on its sign, and span 0.30 eV (167% of ωB97M-V's).", "of_which_eV": {"spin–orbit": 0.0}}, "adiabatic_electron_affinity": {"eV": {"ωB97M-V": 0.44, "PBE0-D3(BJ)": 0.63, "r²SCAN-D4": 0.68, "B2GP-PLYP-D3(BJ)": 0.55, "CCSD(T)": 0.61}, "agreement": "They agree on its sign, and span 0.24 eV (55% of ωB97M-V's).", "of_which_eV": {"zero-point": 0.03, "spin–orbit": 0.0}}, "anion's_vertical_detachment_energy": {"eV": {"ωB97M-V": 0.61, "PBE0-D3(BJ)": 0.77, "r²SCAN-D4": 0.78, "B2GP-PLYP-D3(BJ)": 0.71, "CCSD(T)": 0.78}, "agreement": "They agree on its sign, and span 0.17 eV (28% of ωB97M-V's).", "of_which_eV": {"spin–orbit": 0.0}}, "the_ion's_relaxation_from_the_neutral's_structure_in_ωB97M-V_eV": -0.23, "the_extra_electron's_orbital_in_the_relaxed_anion_in_ωB97M-V": {"percent_on": {"Y 5s": 37, "Y 4d": 20, "H 1s": 4, "beyond the free atoms' filled and partly filled shells": 37}, "rms_radius_Å": 2.7, "without_that_electron_it_is_a": "singlet"}}, "breaking": {"a_threshold_is": "The least energy that an electron has to bring, for two parts at rest in their lowest forms. An ion can appear later than that, since no barrier or rate of breaking is calculated, and attachment happens only at the molecule's resonances, which aren't calculated either. A negative threshold means that the step gives out energy. To break a bond into neutrals or an ion pair, an electron usually has to excite the molecule first, which can take several eV more than the energy given. Only the breaks that are listed were calculated, and another, such as one within a ligand or the loss of H2 or HX, may need less.", "breaks": [{"parts": [{"species": "Y(OEt)2", "name": "diethoxoyttrium", "spins": {"Y(OEt)2": "doublet", "Y(OEt)2⁺": "singlet", "Y(OEt)2⁻": "singlet"}, "in_ωB97M-V_eV": {"adiabatic ionisation energy": 5.34, "adiabatic electron affinity": 0.8}}, {"species": "H", "name": "hydrogen atom", "spins": {"H": "doublet", "H⁺": "singlet", "H⁻": "singlet"}, "in_ωB97M-V_eV": {"adiabatic ionisation energy": 13.45, "adiabatic electron affinity": 0.76}}], "thresholds": [{"bond dissociation energy at 0 K": "YH(OEt)2 → Y(OEt)2 + H", "eV": {"ωB97M-V": 3.03, "PBE0-D3(BJ)": 2.74, "r²SCAN-D4": 2.79, "B2GP-PLYP-D3(BJ)": 2.79, "CCSD(T)": 2.92}, "agreement": "They agree on its sign, and span 0.29 eV (10% of ωB97M-V's).", "of_which_eV": {"zero-point": -0.11, "spin–orbit": 0.0}}, {"dissociative ionisation": "e⁻ + YH(OEt)2 → Y(OEt)2⁺ + H + 2 e⁻", "eV": {"ωB97M-V": 8.36, "PBE0-D3(BJ)": 8.13, "r²SCAN-D4": 8.14, "B2GP-PLYP-D3(BJ)": 8.18, "CCSD(T)": 8.35}, "agreement": "They agree on its sign, and span 0.23 eV (3% of ωB97M-V's).", "of_which_eV": {"zero-point": -0.08, "spin–orbit": 0.0}, "dissociation_energy_of_YH(OEt)2⁺_into_these_in_ωB97M-V_eV": 0.07}, {"dissociative ionisation": "e⁻ + YH(OEt)2 → Y(OEt)2 + H⁺ + 2 e⁻", "eV": {"ωB97M-V": 16.48, "PBE0-D3(BJ)": 16.37, "r²SCAN-D4": 16.39, "B2GP-PLYP-D3(BJ)": 16.37, "CCSD(T)": 16.52}, "agreement": "They agree on its sign, and span 0.15 eV (1% of ωB97M-V's).", "of_which_eV": {"zero-point": -0.11, "spin–orbit": 0.0}, "dissociation_energy_of_YH(OEt)2⁺_into_these_in_ωB97M-V_eV": 8.19}, {"dissociative attachment": "e⁻ + YH(OEt)2 → Y(OEt)2⁻ + H", "eV": {"ωB97M-V": 2.23, "PBE0-D3(BJ)": 2.04, "r²SCAN-D4": 2.16, "B2GP-PLYP-D3(BJ)": 2.04, "CCSD(T)": 1.97}, "agreement": "They agree on its sign, and span 0.26 eV (12% of ωB97M-V's).", "of_which_eV": {"zero-point": -0.15, "spin–orbit": 0.0}, "dissociation_energy_of_YH(OEt)2⁻_into_these_in_ωB97M-V_eV": 2.66}, {"dissociative attachment": "e⁻ + YH(OEt)2 → Y(OEt)2 + H⁻", "eV": {"ωB97M-V": 2.26, "PBE0-D3(BJ)": 2.15, "r²SCAN-D4": 2.11, "B2GP-PLYP-D3(BJ)": 2.28, "CCSD(T)": 2.2}, "agreement": "They agree on its sign, and span 0.17 eV (8% of ωB97M-V's).", "of_which_eV": {"zero-point": -0.11, "spin–orbit": 0.0}, "dissociation_energy_of_YH(OEt)2⁻_into_these_in_ωB97M-V_eV": 2.7}, {"ion pair": "e⁻ + YH(OEt)2 → Y(OEt)2⁺ + H⁻ + e⁻", "eV": {"ωB97M-V": 7.6, "PBE0-D3(BJ)": 7.55, "r²SCAN-D4": 7.46, "B2GP-PLYP-D3(BJ)": 7.68, "CCSD(T)": 7.63}, "agreement": "They agree on its sign, and span 0.22 eV (3% of ωB97M-V's).", "of_which_eV": {"zero-point": -0.08, "spin–orbit": 0.0}}]}, {"parts": [{"species": "YH(OEt)", "name": "ethoxohydridoyttrium", "spins": {"YH(OEt)": "doublet", "YH(OEt)⁺": "singlet", "YH(OEt)⁻": "singlet"}, "in_ωB97M-V_eV": {"adiabatic ionisation energy": 5.62, "adiabatic electron affinity": 0.78}}, {"species": "OEt", "name": "ethoxyl radical", "spins": {"OEt": "doublet", "OEt⁺": "singlet", "OEt⁻": "singlet"}, "in_ωB97M-V_eV": {"adiabatic ionisation energy, to OEt⁺ (rearranged)": 6.28, "adiabatic electron affinity": 1.55}, "notes": ["OEt⁺ has 1 stretched or broken C–H bond (1.89 Å) and 1 new O–H contact at a bonding distance (0.98 Å).", "In the search's def2-SVP, the lowest form with the neutral's bonds is a triplet 3.9 eV higher, which may not be a minimum."]}], "thresholds": [{"bond dissociation energy at 0 K": "YH(OEt)2 → YH(OEt) + OEt", "eV": {"ωB97M-V": 4.92, "PBE0-D3(BJ)": 4.66, "r²SCAN-D4": 4.65, "B2GP-PLYP-D3(BJ)": 4.93, "CCSD(T)": 5.04}, "agreement": "They agree on its sign, and span 0.39 eV (8% of ωB97M-V's).", "of_which_eV": {"zero-point": -0.15, "spin–orbit": 0.0}}, {"dissociative ionisation": "e⁻ + YH(OEt)2 → YH(OEt)⁺ + OEt + 2 e⁻", "eV": {"ωB97M-V": 10.54, "PBE0-D3(BJ)": 10.34, "r²SCAN-D4": 10.31, "B2GP-PLYP-D3(BJ)": 10.61, "CCSD(T)": 10.73}, "agreement": "They agree on its sign, and span 0.42 eV (4% of ωB97M-V's).", "of_which_eV": {"zero-point": -0.12, "spin–orbit": 0.0}, "dissociation_energy_of_YH(OEt)2⁺_into_these_in_ωB97M-V_eV": 2.25}, {"dissociative ionisation": "e⁻ + YH(OEt)2 → YH(OEt) + OEt⁺ (rearranged) + 2 e⁻", "eV": {"ωB97M-V": 11.2, "PBE0-D3(BJ)": 11.06, "r²SCAN-D4": 11.09, "B2GP-PLYP-D3(BJ)": 11.22, "CCSD(T)": 11.35}, "agreement": "They agree on its sign, and span 0.29 eV (3% of ωB97M-V's).", "of_which_eV": {"zero-point": -0.04, "spin–orbit": 0.0}, "dissociation_energy_of_YH(OEt)2⁺_into_these_in_ωB97M-V_eV": 2.91}, {"dissociative attachment": "e⁻ + YH(OEt)2 → YH(OEt)⁻ + OEt", "eV": {"ωB97M-V": 4.14, "PBE0-D3(BJ)": 3.95, "r²SCAN-D4": 3.91, "B2GP-PLYP-D3(BJ)": 4.17, "CCSD(T)": 4.04}, "agreement": "They agree on its sign, and span 0.26 eV (6% of ωB97M-V's).", "of_which_eV": {"zero-point": -0.19, "spin–orbit": 0.0}, "dissociation_energy_of_YH(OEt)2⁻_into_these_in_ωB97M-V_eV": 4.57}, {"dissociative attachment": "e⁻ + YH(OEt)2 → YH(OEt) + OEt⁻", "eV": {"ωB97M-V": 3.37, "PBE0-D3(BJ)": 3.2, "r²SCAN-D4": 3.16, "B2GP-PLYP-D3(BJ)": 3.33, "CCSD(T)": 3.38}, "agreement": "They agree on its sign, and span 0.22 eV (7% of ωB97M-V's).", "of_which_eV": {"zero-point": -0.15, "spin–orbit": 0.0}, "dissociation_energy_of_YH(OEt)2⁻_into_these_in_ωB97M-V_eV": 3.81}, {"ion pair": "e⁻ + YH(OEt)2 → YH(OEt)⁺ + OEt⁻ + e⁻", "eV": {"ωB97M-V": 9.0, "PBE0-D3(BJ)": 8.88, "r²SCAN-D4": 8.82, "B2GP-PLYP-D3(BJ)": 9.0, "CCSD(T)": 9.08}, "agreement": "They agree on its sign, and span 0.26 eV (3% of ωB97M-V's).", "of_which_eV": {"zero-point": -0.11, "spin–orbit": 0.0}}]}], "notes": ["In ωB97M-V the lowest dissociative ionisation here is e⁻ + YH(OEt)2 → Y(OEt)2⁺ + H + 2 e⁻, at 8.36 eV. It's the lowest in the other methods too.", "In ωB97M-V the lowest dissociative attachment here is e⁻ + YH(OEt)2 → Y(OEt)2⁻ + H, at 2.23 eV. Another is lower in r²SCAN-D4."]}, "structures": [{"species": "YH(OEt)2", "spin": "singlet", "in_ωB97X-D3(BJ)": {"parts": [{"part": "Y", "count": 1, "Hirshfeld_charge_e": 0.88}, {"part": "H", "count": 1, "distances_Å": {"Y–H": 2.042}, "Hirshfeld_charge_e": -0.28}, {"part": "OEt", "count": 2, "distances_Å": {"Y–O": 2.018}, "Hirshfeld_charge_e": -0.3}], "angles_degrees": {"H–Y–O": [120], "O–Y–O": [121]}, "zero_point_energy_eV": 3.927, "atoms_Å": "Y 0.000 0.000 0.000; H -1.499 -0.905 1.049; C 0.958 2.997 -2.561; C -0.348 2.871 -1.785; O -0.374 1.717 -0.993; H 0.968 3.912 -3.177; H 1.097 2.131 -3.229; H 1.816 3.037 -1.870; H -0.488 3.763 -1.144; H -1.201 2.855 -2.491; C 3.933 -0.076 -0.975; C 3.165 -1.201 -0.291; O 1.826 -0.856 -0.070; H 3.921 0.835 -0.354; H 3.476 0.169 -1.948; H 4.984 -0.359 -1.149; H 3.215 -2.116 -0.911; H 3.648 -1.449 0.674"}}, {"species": "YH(OEt)2⁺", "spin": "doublet", "⟨S²⟩_in_ωB97M-V": 0.75, "starts_relaxed": {"by the learned potential": 34, "by DFT": 3}, "in_ωB97X-D3(BJ)": {"parts": [{"part": "Y", "count": 1, "Hirshfeld_charge_e": 1.2, "Hirshfeld_spin": 0.14}, {"part": "H", "count": 1, "distances_Å": {"Y–H": 2.911}, "Hirshfeld_charge_e": 0.14, "Hirshfeld_spin": 0.85}, {"part": "OEt", "count": 2, "distances_Å": {"Y–O": 1.946}, "Hirshfeld_charge_e": -0.17, "Hirshfeld_spin": 0.0}], "angles_degrees": {"H–Y–O": [121, 122], "O–Y–O": [117]}, "zero_point_energy_eV": 3.873, "atoms_Å": "Y 0.000 0.000 0.000; H -2.194 -1.404 1.299; C 1.074 2.719 -2.728; C -0.216 2.735 -1.930; O -0.303 1.605 -1.058; H 1.123 3.599 -3.387; H 1.135 1.818 -3.359; H 1.950 2.742 -2.062; H -0.287 3.645 -1.311; H -1.095 2.716 -2.595; C 3.773 -0.080 -1.284; C 3.099 -1.181 -0.487; O 1.750 -0.836 -0.163; H 3.801 0.861 -0.711; H 3.244 0.101 -2.232; H 4.810 -0.363 -1.521; H 3.079 -2.126 -1.055; H 3.634 -1.371 0.458"}}, {"species": "YH(OEt)2⁻", "spin": "doublet", "⟨S²⟩_in_ωB97M-V": 0.75, "starts_relaxed": {"by the learned potential": 34, "by DFT": 3}, "in_ωB97X-D3(BJ)": {"parts": [{"part": "Y", "count": 1, "Hirshfeld_charge_e": 0.12, "Hirshfeld_spin": 0.93}, {"part": "H", "count": 1, "distances_Å": {"Y–H": 2.069}, "Hirshfeld_charge_e": -0.31, "Hirshfeld_spin": 0.02}, {"part": "OEt", "count": 2, "distances_Å": {"Y–O": 2.052}, "Hirshfeld_charge_e": -0.4, "Hirshfeld_spin": 0.02}], "angles_degrees": {"H–Y–O": [108], "O–Y–O": [111]}, "zero_point_energy_eV": 3.896, "atoms_Å": "Y 0.000 0.000 0.000; H -1.439 -1.393 -0.522; C 1.074 2.624 -2.967; C -0.196 2.678 -2.116; O -0.260 1.640 -1.205; H 1.108 3.457 -3.692; H 1.121 1.674 -3.523; H 1.967 2.682 -2.324; H -0.234 3.658 -1.593; H -1.079 2.657 -2.791; C 3.785 -0.105 -1.549; C 3.124 -1.192 -0.700; O 1.839 -0.852 -0.323; H 3.831 0.841 -0.986; H 3.198 0.076 -2.464; H 4.812 -0.391 -1.840; H 3.122 -2.144 -1.276; H 3.755 -1.379 0.196"}}], "notes_on_the_results": {"doubts": ["OEt keeps 1 imaginary mode, of up to 64i cm⁻¹, which pushing the atoms that way didn't remove."]}, "run_times": ["ωB97X-D3(BJ) relaxations of a neutral species, with its vibrations, and its single points in four functionals and with spin–orbit coupling, and its ions at that structure, its Hartree–Fock orbitals and its dipole in small fields, in PySCF, 2 runs (17 to 18 atoms): 830 to 1,069 s each on 8 vCPUs (AMD EPYC, Intel Xeon).", "CCSD(T) in a quadruple-zeta basis, in PySCF, 12 runs (17 to 18 atoms): 549 to 7,062 s each on 32 vCPUs (AMD EPYC, Intel Xeon).", "search over the ions' shapes, conformers and spins, with the learned potential OrbMol-v2, 4 runs (8 to 18 atoms): 48 to 94 s each on 4 vCPUs (AMD EPYC, Intel Xeon).", "ωB97X-D3(BJ) relaxations of a cation, with its vibrations, and its single points in four functionals and with spin–orbit coupling, in PySCF, 2 runs (17 to 18 atoms): 495 to 1,246 s each on 8 vCPUs (AMD EPYC).", "ωB97X-D3(BJ) relaxations of an anion, with its vibrations, and its single points in four functionals and with spin–orbit coupling, in PySCF, 2 runs (17 to 18 atoms): 1,314 to 1,384 s each on 8 vCPUs (AMD EPYC).", "ωB97X-D3(BJ) relaxations of a neutral species, with its vibrations, and its single points in four functionals and with spin–orbit coupling, and its ions at that structure, its Hartree–Fock orbitals and its dipole in small fields, in PySCF, 3 runs (1 to 10 atoms): 6 to 875 s each on 4 vCPUs (AMD EPYC).", "CCSD(T) in a quadruple-zeta basis, in PySCF, 6 runs (1 to 8 atoms): 4 to 244 s each on 4 vCPUs (AMD EPYC).", "ωB97X-D3(BJ) relaxations of a cation, with its vibrations, and its single points in four functionals and with spin–orbit coupling, in PySCF, 3 runs (1 to 10 atoms): 4 to 457 s each on 4 vCPUs (AMD EPYC).", "ωB97X-D3(BJ) relaxations of an anion, with its vibrations, and its single points in four functionals and with spin–orbit coupling, in PySCF, 3 runs (1 to 10 atoms): 4 to 1,100 s each on 4 vCPUs (AMD EPYC).", "search over shapes, conformers and spins, with the learned potential OrbMol-v2 (10 atoms): 20 s on 4 vCPUs (AMD EPYC).", "CCSD(T) in a quadruple-zeta basis, in PySCF, 6 runs (10 atoms): 80 to 533 s each on 8 vCPUs (AMD EPYC)."]}